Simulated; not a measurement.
{"formula": "NaTlNpCl6", "space_group": "P-31c", "property": "refractive index and optical absorption", "method": {"name": "r²SCAN+rVV10 by independent particles, moved to HSE06's gap, without excitons, local fields, phonons or spin–orbit coupling", "program": "dft", "known_error": "We have no test on magnets, and in our tests on 54 other crystals with direct gaps over 1.2 eV, it missed the refractive index measured below the gap by 3% on average."}, "notes": ["In a magnet one shift for all transitions is crude, and those within an ion's own shell, which colour many such crystals, are missing. With Tl and Np, spin–orbit coupling could lower the edge by anything from almost nothing to about 1.2 eV, and no value from this spectrum is corrected for that. If p, d or f levels of Tl and Np form a band edge, spin–orbit coupling mixes them, which can brighten a weak or forbidden transition, though not one that parity forbids. r²SCAN+rVV10 misplaces the f levels of Np, so the transitions from or to them are unreliable.", "Spin–orbit coupling, which is left out, splits a partly filled f shell, and may change the gap and this spectrum markedly.", "The onsets share the error of HSE06's gap. We have no test on such magnets, and in our tests on four magnetic dioxides of actinides HSE06 missed the measured gap by 0.3 eV on average.", "Coordinates of k are in the reciprocal axes of the conventional cell.", "The remaining notes are on the crystal's structure and ground state.", "A partly filled 5f shell has several states in r²SCAN, and a calculation can end in one that is up to 0.1 eV per atom above the lowest, with another gap and another ranking of the magnetic orders.", "The ground state's moments on neptunium are the spins alone, without the orbital moments that spin–orbit coupling brings. The real moments on neptunium, and their order, may be quite different, or they may vanish.", "r²SCAN puts the filled 5f levels of neptunium too high and the empty ones too low, so the real gap may be much wider than r²SCAN's, as it was by 1.5 to 2 eV in our tests of three dioxides.", "With spin–orbit coupling a gap in r²SCAN+rVV10 is usually too narrow, so it needn't be nearer the real one than the gap without.", "r²SCAN+rVV10 can choose the wrong magnetic order, or give one to a crystal that really has none."], "caution": "The crystal's structure or ground state is in some doubt; see the notes after the results.", "values": {"refractive_index_at_long_wavelengths": 1.78, "electronic_permittivity": 3.15, "refractive_index_at_589_nm": 1.82, "birefringence_at_long_wavelengths": 0.004, "birefringence_at_589_nm": 0.003, "abbe_number": 22, "onset_of_direct_absorption_at_1_per_μm_eV": 3.12, "onset_above_band_gap_eV": 0.16, "onset_of_direct_absorption_at_10_per_μm_eV": 4.53, "direct_absorption_at_589_nm_per_μm": 0, "efficiency_of_an_ideal_solar_cell_0.5_μm_thick_by_direct_absorption_percent": 2.3}, "structure": {"cell": {"a": 7.057, "c": 12.997}, "sites": [["Na", "2c", "1/3", "2/3", 0.25], ["Tl", "2b", 0, 0, 0], ["Np", "2d", "2/3", "1/3", 0.25], ["Cl", "12i", 0.0172, 0.3784, 0.6345]], "relaxed_in": "r²SCAN+rVV10", "starting_structure": "a calculated one from the Alexandria database"}, "ground_state": {"method": "r²SCAN+rVV10", "program": "dft", "energy_above_hull_meV_per_atom": 19, "magnetic_order": "ferromagnetic", "kind_of_order_is_decided_in_this_method": false}, "notes_on_the_results": {"notes": ["Every transition is moved up by 1.32 eV, which makes the least direct gap 3.09 eV, as in HSE06. The band gap in HSE06 is 2.96 eV, and without a phonon or the flip of a spin nothing is absorbed between the two.", "The transition across r²SCAN+rVV10's least direct gap, at a point near k = (0.67, −0.33, 0.42), is forbidden or nearly so: its Kane energy 2|p|²/m is under 0.01 eV. The first transition at that point whose mean Kane energy is 1 eV or more lies 2.82 eV higher.", "The polarisations' onsets lie close together: their spread, from where one reaches 1 per μm to where all do, is 0.01 eV.", "Up to 10 eV, the mean ε₂, smoothed by 0.1 eV, has 5 peaks, of which the lowest in energy and the most prominent are 0.29 at 3.2 eV, 0.97 at 4.6 eV, 3.4 at 6.3 eV and 4.4 at 8.1 eV.", "Sunlight (AM1.5G) offers 2.1 mA/cm² above the band gap of 2.96 eV, of which a film 500 nm thick on a mirror, with no reflection at its front, absorbs 0.9 by direct transitions. With only the radiative loss of a perfect absorber with that gap, a film's efficiency would be 2.3%.", "The remaining notes are on the crystal's structure and ground state.", "The magnetic order is undecided, since the lowest states are too close to rank with confidence. The spins lie 7.1 Å or more apart and hardly couple, so they would be paramagnetic at all but the lowest temperatures.", "The gap depends on the order: in r²SCAN+rVV10 and on the same k-points, another state, with opposed spins and no net moment, has a gap that is 0.07 eV wider."]}, "run_times": {"this_property": ["HSE06 single point with band energies (18 atoms, 18 k-points, bands at 5 k-points, spin-polarised): 7.8 min on 16 vCPUs (Intel Xeon).", "HSE06 single point with band energies (18 atoms, 18 k-points, bands at 5 k-points, spin-polarised): 3.9 min on 32 vCPUs (Intel Xeon).", "PBEsol+U single point, 6 runs (18 atoms, 2×2×2 k-mesh, spin-polarised): 25 s to 5.9 min each on 4 vCPUs (Intel Xeon), summing to 26 min.", "PBEsol+U search for the lowest filling of the orbitals (18 atoms, 2×2×2 k-mesh, spin-polarised, light settings): 15 min on 4 vCPUs (Intel Xeon).", "r²SCAN+rVV10 single point with independent-particle optics, 2 runs (18 atoms, 75 k-points, spin-polarised): 63 s (1 k-point for the optics, 59 empty bands) and 5.8 min (122 empty bands, k·p interpolation between the k-points) on 16 vCPUs (Intel Xeon).", "Together these used 8.7 vCPU-hours."]}}